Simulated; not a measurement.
{"molecule": "HfMeCl", "what": "The cross section and rate for the ionisation of chloro(methyl)hafnium by electrons, with its polarisability, in the gas", "formula": "CH3ClHf", "ligands": {"Me": "methyl"}, "about": "Each species is calculated as one molecule in vacuum, in its lowest form found. Molecules are chosen to fill series, and some have never been made.", "series": ["The ions of MMeCl, in the gas", "The ions of HfClX, in the gas", "The ions of HfMeX, in the gas", "The ions of HfMe₂₋ₙClₙ, in the gas", "The ions of HfMeClₙ, in the gas"], "method": {"structure": "The lowest form found of the neutral, a singlet, from starts that the learned potential OrbMol-v2 proposed. It was relaxed in ωB97X-D3(BJ), in PySCF.", "cross_section": "The binary-encounter-Bethe (BEB) model of Kim and Rudd (Phys. Rev. A 50, 3954), a formula with no fitted constant, on the binding and kinetic energies of Hartree–Fock orbitals from PySCF 2.15.1. Those are in def2-TZVP. The level with the largest share (92%) of the orbital that ωB97X-D3(BJ)'s ion lacks is moved to ωB97M-V's vertical ionisation energy, as is any that lies above that, and the others keep Hartree–Fock's energies, which are often too deep. The rates depend strongly on those levels, so they're rougher than the peak. It's the total over all the ions that a collision gives, but leaves out excitation followed by autoionisation. Orbitals of like energies are listed together. Atoms beyond Ne have that basis uncontracted, and SBKJC core potentials, after Huo and Kim (Chem. Phys. Lett. 319, 576). Ionisation from those cores is left out.", "on_G₀W₀'s_levels": "The same sum, on ωB97X-D3(BJ)'s orbitals in that basis, with their binding energies from PySCF's G₀W₀ (density-fitted, by analytic continuation), and with no level moved. Each estimates a band of the photoelectron spectrum, without spin–orbit coupling, though beyond about 20 eV a real band often breaks up into satellites. Levels that DFT puts deeper than 40 eV only keep DFT's energies, and are marked so. A level's make-up is Löwdin's, in the free atoms' orbitals. Each spin has levels of its own, which only roughly stand for the ion's multiplets.", "dipole_and_polarisability": "ωB97M-V without its VV10 term, in PySCF, with all electrons in x2c-TZVPPall and diffuse functions. The polarisability is the electronic part alone, from the dipole in small static fields."}, "checks_against_measurements": ["On 1 measured peak cross section of a transition metal's compound, BEB on Hartree–Fock's levels is off by 0.30 Å² (2.0%), but that is too few to judge. BEB on G₀W₀'s levels is off by 9.7%.", "The rates, and the cross sections away from the peak, aren't checked.", "On 23 measured first photoelectron bands of transition metals' compounds (mostly closed shells), G₀W₀ is off by a mean of 0.25 eV (2.6%) and at most 0.7 eV, which passes the limit of 5% that was set beforehand. Their deeper levels aren't checked.", "On 16 measured polarisabilities (of hydrides, halides, three metallocenes and OsO4), ωB97M-V is off by a mean of 0.31 Å³ (3.6%), which passes the limit of 6% that was set beforehand, as do its trends. It had no case like this one, so this counts as unchecked."], "doubts": ["Some of these results are doubtful; see the notes after them."], "vertical_ionisation_energy_eV": {"ωB97M-V": 7.33, "PBE0-D3(BJ)": 7.18, "r²SCAN-D4": 7.18, "B2GP-PLYP-D3(BJ)": 7.21, "CCSD(T)": 7.34}, "Hartree–Fock_orbitals_[binding_eV,kinetic_eV,electrons]": [[7.7, 20.5, 2, "moved to the ionisation energy"], [11.0, 30.5, 2], [12.7, 22.2, 4], [13.8, 25.0, 2], [15.0, 24.7, 4], [25.0, 33.1, 2], [28.8, 15.7, 2], [45.1, 43.6, 4], [45.7, 42.9, 2], [82.1, 33.2, 2], [304.6, 435.9, 2]], "BEB_cross_section_Å²": {"8 eV": 0.242, "10 eV": 0.973, "12 eV": 1.69, "15 eV": 3.21, "20 eV": 6.0, "30 eV": 9.18, "50 eV": 11.3, "70 eV": 11.4, "100 eV": 10.8, "200 eV": 8.23, "500 eV": 4.7, "1000 eV": 2.82}, "its_peak": {"eV": 63, "Å²": 11.5}, "BEB_rate_coefficient_for_Maxwellian_electrons_m³_per_s": {"kT = 2 eV": {"value": 1e-15, "with_the_methods'_highest_and_lowest_ionisation_energies": [1e-15, 1.2e-15]}, "kT = 3 eV": {"value": 5.4e-15, "with_the_methods'_highest_and_lowest_ionisation_energies": [5.4e-15, 5.8e-15]}, "kT = 5 eV": {"value": 2.5e-14, "with_the_methods'_highest_and_lowest_ionisation_energies": [2.5e-14, 2.6e-14]}, "kT = 10 eV": {"value": 1e-13, "with_the_methods'_highest_and_lowest_ionisation_energies": [1e-13, 1e-13]}}, "on_G₀W₀'s_levels": {"G₀W₀_levels_[binding_eV,kinetic_eV,electrons,make-up]": [[7.1, 20.1, 2, "51% Hf 6s, 41% Hf 5d"], [10.3, 30.9, 2, "64% C 2p"], [12.0, 22.5, 4, "88% Cl 3p"], [12.9, 25.2, 2, "77% Cl 3p"], [14.3, 25.2, 4, "56% C 2p, 35% H 1s"], [22.0, 33.8, 2, "51% C 2s, 40% H 1s"], [24.3, 15.7, 2, "89% Cl 3s"], [41.7, 43.5, 6, "99% Hf 5p", "DFT's"], [74.1, 33.7, 2, "98% Hf 5s", "DFT's"], [278.9, 435.5, 2, "99% C 1s", "DFT's"]], "BEB_cross_section_Å²": {"8 eV": 0.347, "10 eV": 1.13, "12 eV": 1.99, "15 eV": 3.94, "20 eV": 6.94, "30 eV": 10.4, "50 eV": 12.5, "70 eV": 12.6, "100 eV": 11.8, "200 eV": 8.96, "500 eV": 5.09, "1000 eV": 3.04}, "its_peak": {"eV": 61, "Å²": 12.7}, "BEB_rate_coefficient_for_Maxwellian_electrons_m³_per_s": {"kT = 2 eV": 1.3e-15, "kT = 3 eV": 6.5e-15, "kT = 5 eV": 2.9e-14, "kT = 10 eV": 1.2e-13}, "agreement": "Its first level, at 7.12 eV, is 2% below ωB97M-V's vertical ionisation energy without its spin–orbit shift. Its peak is 11% above that on Hartree–Fock's levels, and its rate at kT = 3 eV is 20% above theirs."}, "in_ωB97M-V": {"dipole_moment_D": 1.88, "mean_polarisability_Å³": 14.2}, "atoms_in_ωB97X-D3(BJ)_Å": "Hf 0.000 0.000 0.000; C 1.491 0.002 1.563; H 1.602 0.779 2.319; H 2.450 -0.096 1.022; H 1.314 -0.960 2.080; Cl -1.690 1.490 -0.600", "notes_on_the_results": {"doubts": ["In the reference determinant of CCSD(T), HfMeCl is a mixture of spins (⟨S²⟩ is 0.49, against 0.00 for a pure singlet), which makes CCSD(T) less sure."]}, "run_times": ["ωB97X-D3(BJ) relaxations of a neutral species, with its vibrations, and its single points in four functionals and with spin–orbit coupling, and its ions at that structure, its Hartree–Fock orbitals and its dipole in small fields, in PySCF (6 atoms): 868 s on 4 vCPUs (AMD EPYC).", "ωB97X-D3(BJ) single points of a neutral and its cation, with the neutral's Hartree–Fock orbitals and G0W0 levels, in PySCF (6 atoms): 40 s on 4 vCPUs (AMD EPYC)."]}